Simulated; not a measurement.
{"formula": "Ba2TaVO6", "space_group": "I4/mmm", "property": "lattice thermal conductivity", "of": {"temperature_K": 300}, "method": {"name": "the phonons' Boltzmann equation with three-phonon, four-phonon and isotope scattering but none by spins, and wave-like tunnelling between branches, on forces from r²SCAN+U", "program": "The DFT code, phono3py 4.13 and FourPhonon 1.3, with our own scripts for the force constants", "known_error": "Our test against measurement left out runs that failed such a check."}, "notes": ["Ta and V are ordered here on sites with like surroundings, over which a real sample may mix them at random. The conductivity is the ordered model's. Scattering by disorder is left out, so the disordered alloy's may be several times lower, above all where it mixes unlike masses.", "The forces are those of the antiferromagnetic state that was calculated, at 0 K. Heat that the spins carry is left out, and so is their scattering of phonons. That scattering would lower the lattice's part, above all where the spins are disordered. In our test at 300 K, MnF₂, MnO and MnTe, and NiO and Fe₂O₃ with a U, came out at 0.7 to 1.4 times their measured conductivities, but Cr₂O₃ at 3.4 times.", "Wavevectors q are in the reciprocal axes of the conventional cell.", "The values leave out spin–orbit coupling.", "The remaining notes are on the crystal's structure and ground state.", "In our tests on oxides, the gap in r²SCAN with a U missed measured ones by 0.5 eV on average, and was about as often too wide as too narrow.", "r²SCAN+U can choose the wrong magnetic order, or give one to a crystal that really has none.", "With a U, an order of the d orbitals can distort a crystal far more than it really does."], "caution": "Some of these results are doubtful; see the notes after them.", "values": {"conductivity_W_per_m_K": null}, "structure": {"cell": {"a": 5.687, "c": 8.227}, "sites": [["Ba", "4d", 0, 0.5, 0.25], ["Ta", "2a", 0, 0, 0], ["V", "2b", 0, 0, 0.5], ["O", "4e", 0, 0, 0.2422], ["O", "8h", 0.2492, 0.2492, 0]], "relaxed_in": "r²SCAN+U (U = 1 eV on V)", "starting_structure": "a calculated one from the Alexandria database"}, "ground_state": {"method": "r²SCAN+U", "program": "dft", "energy_above_hull_meV_per_atom": 0, "magnetic_order": "antiferromagnetic"}, "notes_on_the_results": {"notes": ["Those differ slightly, which adds to the error of any difference between the runs, and can by itself fail a check.", "The conductivity isn't settled, since the fitted force constants miss the harmonic forces by 6.9%, where the limit is 5%. That is a failure of the fit, which in a magnet or a metal can come of the electrons changing their state as the atoms move.", "The fitted force constants miss the cubic forces by 34.5%, where the limit is 25%. That is a failure of the fit, which in a magnet or a metal can come of the electrons changing their state as the atoms move. The solution itself came to 9.24 W/(m K), as a mean over directions. That and the figures below may be far off, and count as no values. The force constants were fitted to the forces in 44 randomly displaced supercells, with Born charges found by perturbation theory with PBEsol+U, on the crystal as relaxed in that, with a U of 2.4 eV on V.", "By direction, the solution came to 9.75 W/(m K) in the plane of a and b, and 8.22 along c.", "The heat capacity is 2.53 MJ/(m³ K). In displacements as large as classical thermal motion's, the cubic forces are 16% of the harmonic ones. The strongest bonds set that figure, which says little of a loosely held atom. Over all the modes, most of which carry little heat, the phonons' widths are on average 1.4% of their frequencies. Four-phonon collisions make 3% of the scattering of those that carry the heat.", "Half of the heat is carried by phonons below 73 cm⁻¹, and nine tenths below 276, in a spectrum that reaches 790 and whose widest gap runs from 714 to 754. Half is carried by free paths of over 47 nm, in modes that hold 0.94% of the heat capacity. Half is carried by phonons that are faster than 2.9 km/s, and half by those that live longer than 14 ps. These medians follow whichever modes still carry the heat, so more scattering can raise them.", "By frequency, in steps of 50 cm⁻¹ from zero, the shares of the heat are 31, 36, 8, 9, 4, 4 and 4%, with 5% above 350. By branch, counted from the lowest at each wavevector, the first 6 carry 22, 20, 27, 1, 1 and 2%, and the other 24 together 27%.", "These are the 8 modes with the largest shares of the heat on this mesh of 810 wavevectors, each with its number of equivalent wavevectors, its frequency, speed and lifetime, and their joint share: branch 3 at q = (1/9, 0, 0), ×4, 42 cm⁻¹, 6.3 km/s, 57 ps, 6.5%; branch 3 at q = (1/9, 0, 1/5), ×8, 63 cm⁻¹, 5.7 km/s, 27 ps, 5.0%; branch 1 at q = (1/9, 0, 0), ×4, 22 cm⁻¹, 3.4 km/s, 120 ps, 4.0%; branch 3 at q = (1/9, 1/9, 1/5), ×8, 74 cm⁻¹, 5.3 km/s, 18 ps, 2.5%; branch 2 at q = (1/9, 0, 1/5), ×8, 37 cm⁻¹, 3.3 km/s, 36 ps, 2.3%; branch 2 at q = (1/9, 1/9, 0), ×4, 35 cm⁻¹, 3.5 km/s, 73 ps, 2.3%; branch 2 at q = (1/9, 1/9, 1/5), ×8, 45 cm⁻¹, 3.3 km/s, 40 ps, 2.1%; branch 3 at q = (0, 0, 1/5), ×2, 46 cm⁻¹, 5.5 km/s, 36 ps, 2.0%. The modes nearest Γ also stand for the longer waves that the mesh misses, so their shares, and those of the lowest frequencies, depend on the mesh.", "It would be 3% higher without four-phonon scattering, the same with one isotope of each element, and the same by relaxation times. Tunnelling between modes gives 4% of it, or 0.36 W/(m K), which is left out of the shares of the heat above. Our own correction for the longest sound waves, which phono3py's mesh samples poorly, gives 13% of the conductivity. In grains of 100 nm, whose walls scatter every phonon, it is 5.89 W/(m K), or 64% as much. That includes 0.36 W/(m K) of tunnelling, which was calculated again with the walls' scattering added to the modes' widths. Of the heat in those grains, tunnelling aside, half is carried below 100 cm⁻¹ and nine tenths below 331, and the lowest three branches carry 52%. With tunnelling, the conductivity within such a grain is 6.23 W/(m K) along a, 6.23 along b and 5.22 along c. Tunnelling isn't calculated again for the mean values without four-phonon scattering and with one isotope of each element, but is held at 0.36 W/(m K).", "By the fitted force constants, the lowest optical mode at Γ is 127 cm⁻¹, moving the atoms mostly along c, with 100% of its kinetic energy on Ba; and the lowest mode of the waves that double the cell, at q = (1/2, 0, 1/2), is 83 cm⁻¹, with 64% of its kinetic energy on Ba and 28% on Ta. A mode can be low because its atoms are heavy, so these shares needn't show which atom is held most loosely.", "A separate calculation of its harmonic spectrum, by frozen waves, found no imaginary mode at its own wavevectors.", "The remaining notes are on the crystal's structure and ground state.", "The crystal's relaxation began in space group Fm-3m with 10 atoms in the primitive cell, and didn't keep that symmetry.", "The lowest calculated mixture of competing phases rests on the fitted energy of V, with which that metal's compounds are usually off by 0.1 eV for each of its atoms, and seldom by over 0.3. Alloys and other metal-rich compounds of V are left out in r²SCAN+U, and one of them might lower the mixture.", "Against the structure on which the magnetic orders were first compared, the lowest one's relaxation strains the crystal by up to 1.6%."]}, "run_times": {"this_property": ["Drawing of randomly displaced supercells: 1 s on 4 vCPUs (AMD EPYC).", "r²SCAN+U single point, 41 runs (spin-polarised): from 61 s (60 atoms, 2×2×2 k-mesh) to 12 min (100 atoms, 12 k-points) on 16 vCPUs, summing to 3.7 h.", "r²SCAN+U single point, 2 runs (60 atoms, spin-polarised): 18 min (2×2×2 k-mesh) and 23 min (18 k-points) on 16 vCPUs (AMD EPYC).", "r²SCAN+U single point, 5 runs (12 k-points, spin-polarised): from 16 min (80 atoms) to 74 min (100 atoms) on 32 vCPUs, summing to 2.9 h.", "r²SCAN+U single point, with its SCF unconverged, 5 runs (12 k-points, spin-polarised): from 16 min (80 atoms) to 28 min (100 atoms) on 16 vCPUs (AMD EPYC), summing to 1.7 h.", "PBEsol+U single point, 6 runs (20 atoms, spin-polarised): from 9 s (36 k-points, light settings) to 25 s (256 k-points) on 4 vCPUs (AMD EPYC), summing to 85 s.", "PBEsol+U search for the lowest filling of the orbitals, 2 runs (20 atoms, spin-polarised, light settings): 6 s (18 k-points) and 36 s (8 k-points) on 4 vCPUs (AMD EPYC).", "PBEsol+U relaxation (20 atoms, 64 k-points, spin-polarised, 6 steps): 15 s on 16 vCPUs (AMD EPYC).", "PBEsol+U single point with band energies, 2 runs (20 atoms, 150 k-points, spin-polarised): 13 s (bands at 23 k-points) and 15 s (bands at 79 k-points) on 16 vCPUs (AMD EPYC).", "PBEsol+U single point with band energies (20 atoms, 150 k-points, bands at 6 k-points, spin-polarised): 21 s on 4 vCPUs (AMD EPYC).", "PBEsol+U DFPT permittivity and Born charges with their ground state (20 atoms, 150 k-points, further k-points of its own for the field's response, spin-polarised): 83 s on 16 vCPUs (AMD EPYC).", "phono3py and FourPhonon, phonon Boltzmann transport with three-phonon scattering and randomly sampled four-phonon processes, after a fit of force constants to given forces (10 atoms, 810 three-phonon q-points): 4.5 min on 16 vCPUs (AMD EPYC).", "Together these used 192 vCPU-hours."]}}